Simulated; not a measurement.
{"fragment": "CHC", "formula": "C2H", "face": "tetragonal MoSi₂(110)", "about": "Part of a network of reactions for the thermal atomic layer deposition of MoSi2 on itself. The slab was cut from the crystal at rev-vdW-DF2's lattice (a = 3.215, c = 7.867 Å), and is 6.8 Å thick, with its lowest 50% of atoms held and Mo and Si outermost. In rev-vdW-DF2 its surface energy is 8% above that of the lowest face that was tried, (112), at chemical potentials midway between those of the film's equilibria with its two neighbouring solids. In rev-vdW-DF2's tests of this slab with Cl, CO and an adatom, a finer k-mesh than the energies' moved an energy of adsorption by up to 0.005 eV (0.2%), a wider cell (where the site was the same) by 0.007 eV (0.3%), and more held layers by 0.04 eV (2.1%), where the percentages are of those energies' mean size. The film is taken to be this form of the crystal, though it may grow in another, or be amorphous.", "method": "Plane-wave PAW DFT. rev-vdW-DF2 made the structures and vibrations, from starts that learned potentials proposed, and r²SCAN+rVV10, optB88-vdW and RPBE are single points on those structures. optB88-vdW is close kin to rev-vdW-DF2, so their agreement shows little, and RPBE has no dispersion, so it binds large fragments too weakly. A star marks what is adsorbed. Each fragment is alone in its cell on a clean face, where a film that grows is crowded and rough. Energies are electronic, with no zero-point energy unless they say so. The slab is Mo28Si56, with its lowest 42 atoms held, in a cell of 1.25 nm² by 22.5 Å, with a dipole correction. Its k-mesh is 2×2 shifted for structures and 3×3 for energies, which are extrapolated from a Gaussian smearing of 0.2 eV. Each energy had a search for lower electronic states. rev-vdW-DF2's also tested for a magnet, and the other methods have spin only where it found one. Free molecules and solids were relaxed in rev-vdW-DF2 too, in cells and meshes of their own, and each method has one cutoff for them and the slab. Atoms count as bonded within 1.22 times the sum of their covalent radii plus 0.1 Å, and hollows of different stacking aren't told apart. Wavenumbers are with the slab held still, so by the reduced mass the stretch of a bond to one of its atoms is too low, by up to about half where that atom is much the lighter.", "search": "The learned potential PET-MAD relaxed 40 starts, which were made by docking it at random sites. It then tried 16 changes to the lowest. Another learned potential relaxed 96 more starts. DFT relaxed 5 of the proposed structures.", "known_errors": ["Against 9 binding energies of H, O and small molecules on Ru, Rh and Ir, derived from measurements, the mean absolute error was 0.33 eV (29% of the mean size) in rev-vdW-DF2, 0.49 (43%) in r²SCAN+rVV10, 0.33 (29%) in optB88-vdW and 0.29 (25%) in RPBE. In rev-vdW-DF2, all of them were too strong. RPBE's error is mostly that of NH₃ and two alkanes, which it binds too weakly or not at all. In rev-vdW-DF2, 7 differences between them of over 0.2 eV (0.61 on average) were 25% off, and 100% had the right sign. So rev-vdW-DF2 missed our pass mark (0.2 eV and 25%, with differences under 50% off and 85% right in sign). Trends between faces are barely tested. No measured case had a halogen, a precursor or a large ligand, or was on Mo or a compound.", "A random 75 early fragments were searched again, about three times as hard and from another seed. In rev-vdW-DF2 that found a state over 0.1 eV lower (3% of a mean formation energy) in 6 of them, by at most 0.8 eV. The larger ones among them had had about 50 to 65 starts on PET-MAD, where later ones have 112."], "formation_energy_eV": {"reaction": "2 CH4(g) → CHC* + 3.5 H2(g)", "rev-vdW-DF2": 2.66, "r²SCAN+rVV10": 2.93, "optB88-vdW": 2.74, "RPBE": 3.32, "range": "0.66 eV, 23% of their mean size (0.27 eV without RPBE)", "signs": "agree"}, "in_rev-vdW-DF2": {"bonded": "C to 1 Mo and 2 Si (×2)", "bonds_to_the_slab_Å": {"C1–Mo(s)": [1.98], "C1–Si(s)": [2.11, 2.12], "C2–Si(s)": [2.11, 2.12], "C2–Mo(s)": [2.3]}, "own_bonds_Å": {"C1–C2": 1.41, "C2–H3": 1.1}, "bader_charge_e": -1.71, "bader_charges_e": {"C1": -0.96, "C2": -0.84, "H3": 0.09}, "work_function_eV": {"clean": 4.45, "with_it": 4.44}, "d_band_centre_of_the_bonded_atoms_when_clean_eV": -0.11, "largest_move_of_a_slab_atom_Å": 0.14, "wavenumbers_cm-1": "210 325 389 433 514 732 940 1215 2953", "poses_and_their_eV_above_it_on_the_structures_mesh": [["C to 1 Mo and 2 Si (×2)", 0.0], ["C to 1 Mo and 2 Si; C to 1 Mo", 0.3], ["C to 1 Mo and 2 Si; C to 1 Mo and 1 Si", 0.37], ["C to 2 Mo and 2 Si; C to 1 Mo", 0.37], ["C to 2 Mo and 2 Si; C to 1 Mo", 0.38]], "structure_Å": "C1 0.00 0.00 1.30; C2 0.27 1.37 1.47; H3 0.37 1.84 2.46; Si(s) 1.54 0.59 -0.02; Si(s) -1.21 1.11 -0.02; Mo(s) -0.27 -1.41 -0.06; Mo(s) 0.59 3.04 -0.07"}, "run_times": ["a search for a fragment's poses with the learned potential PET-MAD (87 atoms): 145 s on 16 vCPUs (AMD EPYC).", "relaxations with a learned potential, and not DFT (87 atoms): 12 s on one shared H100.", "rev-vdW-DF2 relaxation of a slab, 6 runs (84 to 87 atoms): 23 to 157 s each on 16 vCPUs (AMD EPYC, Intel Xeon).", "rev-vdW-DF2 single point on a slab, with a search for lower electronic states, 3 runs (84 to 87 atoms): 35 to 324 s each on 16 vCPUs (AMD EPYC, Intel Xeon).", "r²SCAN+rVV10 single point on a slab, with a search for lower electronic states, 2 runs (84 to 87 atoms): 245 to 251 s each on 16 vCPUs (AMD EPYC, Intel Xeon).", "optB88-vdW single point on a slab, with a search for lower electronic states, 2 runs (84 to 87 atoms): 37 to 63 s each on 16 vCPUs (AMD EPYC, Intel Xeon).", "RPBE single point on a slab, with a search for lower electronic states, 2 runs (84 to 87 atoms): 101 to 227 s each on 16 vCPUs (Intel Xeon).", "rev-vdW-DF2 force constants of an adsorbate by finite differences in the DFT code (87 atoms): 193 s on 16 vCPUs (AMD EPYC)."]}